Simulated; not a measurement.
{"formula": "SrSiTeO6", "space_group": "P312", "property": "relaxed structure and formation energy", "method": {"name": "r²SCAN", "program": "dft", "known_error": "On oxides and halides in our tests, it missed measured formation enthalpies by 0.07 eV per atom and volumes by 1% on average. Its competing phases and elements may have used any of our builds. Put on one zero, their energies agreed within 0.13 meV per atom in nine of ten, but about one magnetic run in fifty ended in another state."}, "notes": ["A learned potential took the relaxation's first steps, and DFT finished it. No distortion of lower symmetry was looked for, except any that an order of spins or orbitals brings, so the crystal may be unstable against one.", "The values with spin–orbit coupling rest on a further run, with no atom moved. All the others leave it out.", "The hull is built from a list of measured and predicted phases of these elements, in the same method. Most of those were relaxed by a learned potential and then loosely by DFT, which in a few left the potential's cell as it was.", "Our list of phases has no other structure of this formula, so none was compared.", "The gap in r²SCAN is typically 20 to 30% too narrow, by our tests."], "structure": {"cell": {"a": 4.952, "c": 5.44}, "sites": [["Sr", "1a", 0, 0, 0], ["Si", "1d", "1/3", "2/3", 0.5], ["Te", "1f", "2/3", "1/3", 0.5], ["O", "6l", 0.0187, 0.3912, 0.6915]], "relaxed_in": "r²SCAN", "before_relaxation": {"source": "a calculated one, made by putting other elements into a structure from the Materials Project or the Crystallography Open Database and relaxing it with the learned potential PET-OMat", "space_group": "P312", "cell": {"a": 5.012, "c": 5.489}, "sites": [["Sr", "1a", 0, 0, 0], ["Si", "1d", "1/3", "2/3", 0.5], ["Te", "1f", "2/3", "1/3", 0.5], ["O", "6l", 0.0198, 0.3925, 0.693]]}}, "values": {"formation_energy_eV_per_atom": -2.306, "energy_above_hull_meV_per_atom": 9, "cohesive_energy_eV_per_atom": 5.17, "band_gap_eV": 4.27, "gap_is_direct": false, "least_direct_gap_eV": 4.5, "density_g_per_cm3": 4.88, "volume_Å3_per_atom": 12.84, "magnetic_order": "none", "formation_energy_with_spin_orbit_eV_per_atom": -2.298, "band_gap_with_spin_orbit_eV": 4.27, "least_direct_gap_with_spin_orbit_eV": 4.5, "dimensions_of_bonding": 3, "is_polar": false, "nearest_neighbours_Å": {"Si–O": 1.8, "Te–O": 1.93, "Sr–O": 2.53}, "neighbours": {"Sr": "6 O at 2.53 Å [SrO₆ octahedron, angles 81 to 102°]", "Si": "6 O at 1.80 Å [SiO₆ octahedron, angles 83 to 98°]", "Te": "6 O at 1.93 Å [TeO₆ octahedron, angles 77 to 98°]", "O": "1 Si at 1.80 Å, 1 Te at 1.93 Å (Si–O–Te 100°) and 1 Sr at 2.53 Å"}, "shortest_distances_of_other_pairs_Å": {"Sr–Si": 3.95}, "lowest_mixture_of_other_formulas": [{"formula": "SrTeO4", "space_group": "Pbcn", "share_of_atoms": 0.667, "formation_energy_eV_per_atom": -1.962, "structure_is_from": "the Materials Project"}, {"formula": "SiO2", "space_group": "P3_221", "share_of_atoms": 0.333, "formation_energy_eV_per_atom": -3.021, "structure_is_from": "the Materials Project"}], "energy_above_that_mixture_meV_per_atom": 9}, "notes_on_the_results": {"notes": ["Through its 6 O, Sr shares corners with 6 Si and 6 Te. Through its 6 O, Si shares edges with 3 Te, and corners with 6 Sr. Through its 6 O, Te shares edges with 3 Si, and corners with 6 Sr.", "The formation energy is relative to fcc Sr (ferromagnetic in r²SCAN, unlike the real metal; the moments lower that metal by about 8 meV per Sr atom), diamond Si, trigonal Te and O₂ molecules.", "No moments survive from a start with parallel spins.", "The band gap is indirect, from a point near k = (0.67, −0.33, 0.23) to Γ. The least direct gap lies at Γ. Here k is in the reciprocal axes of the conventional cell."]}, "run_times": {"relaxation_and_ground_state": ["The learned potential PET-MAD, first guess at the structure, which DFT may not use (9 atoms): 11 s on 4 vCPUs (Intel Xeon).", "r²SCAN single point, 3 runs (9 atoms): from 11 s (81 k-points, spin-polarised) to 16 s (448 k-points) on 4 vCPUs (Intel Xeon), summing to 39 s.", "r²SCAN relaxation (9 atoms, 81 k-points, 6 steps): 9 s on 4 vCPUs (Intel Xeon 6975P-C).", "r²SCAN single point with band energies, 2 runs (9 atoms, 81 k-points): 13 s (bands at 96 k-points) and 32 s (bands at 33 k-points) on 4 vCPUs.", "r²SCAN+SOC single point with band energies (9 atoms, 4×4×4 k-mesh, bands at 11 k-points): 35 s on 4 vCPUs (Intel Xeon).", "Together these used 9.3 vCPU-minutes."]}}